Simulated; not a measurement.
{"property": "how strain changes a hop's barrier", "host": "In0.5Ga0.5As ordered in (001) planes", "formula": "InGaAs2", "defect": "an interstitial vanadium", "symbol": "V_i", "method": "Plane-wave PAW DFT, in a supercell of 256 sites with one k-point away from Γ, Gaussian smearing of 0.01 eV and no symmetry, at 0 K and without vibrations, dispersion or spin–orbit coupling. The starts are the lowest form and the highest saddle of the lowest path for long-range travel that a search with elastic bands had found in r²SCAN, without strain and with an older build. r²SCAN relaxed the atoms to 0.005 eV/Å without strain, and to 0.01 at each strain of the series. The saddle, to twice those forces, came from a minimum-mode search that tested its curvature and order once but not its ends, and was mostly followed by relaxations across that mode and our own Newton steps along it. HSE06 and PBEsol each moved the atoms again, without strain. Each method has its own lattice and elastic constants, and its cutoff's middle is 450 eV in r²SCAN, 390 eV in HSE06 and 390 eV in PBEsol. Each relaxed cell was searched for lower electronic states, with an open shell's net spin held. A strained one starts from the unstrained structure and magnetic order, so another form may come lower under strain. Dipoles come from the stress less the perfect supercell's, averaged over the defect's own symmetry. Charged formation energies have Kumagai and Oba's correction, with r²SCAN's static permittivity and its slope in the strain. Their dipoles take the band edge's own slope, in place of the program's estimated offset. A barrier is a plain difference of energies.", "known_error": "This kind missed its check against measurements. The main methods missed five measured migration volumes, all small, by 93% of their mean size on average. Only one was in a host with a gap, germanium, where r²SCAN has the right sign but over twice the size. No saddle's anisotropy was checked. A migration volume can depend on the supercell's size, mostly in oxides and Ge. In r²SCAN a larger supercell changed 13 of 77 migration volumes by over 10% and 0.5 Å³, with a median of 19% among those. Ten of them were among the 32 in oxides, and two among the five in Ge.", "definitions": "Strain and stress are positive in tension. The conventional cell's a lies along x and its b in the plane of x and y, and tensors are listed as xx, yy, zz, yz, xz and xy. The elastic dipole is minus the formation energy's slope in the strain, with the atoms' chemical potentials fixed. The relaxation volume is that energy's slope in the pressure, where 1 Å³ is 6.24 meV/GPa. It's the crystal's change of volume at a fixed number of sites. An atom's listed neighbours are only its nearest, and may leave out bonds that are over about a tenth longer. This ordered cell's [1 0 0] is zinc blende's [1 1 0]. A charged defect's values depend on where its electrons go, and have the Fermi level tied to the valence band's top unless they name the conduction band. Where a strain splits either edge, dipoles and slopes take its mean. The barrier is the saddle's energy over the lowest form's, which needn't lie beside it, and leaves out the defect's formation. The migration dipole is the saddle's less the mean over the lowest form's orientations, and a positive migration volume means that pressure raises the barrier. Under biaxial strain the crystal is a film on the named plane with a free face, and under uniaxial stress a bar along the named direction with free sides, both by linear elasticity. Slopes are for the printed orientation under each equivalent plane or direction. The series takes at each sign the one that lowers the energy most, as if the defect could turn, and does so for the form and the saddle separately, so it gives the easiest copy of this hop, which needn't be enough for long-range travel. The barrier's slopes hold only while a strain splits the lowest form's orientations by less than kT.", "notes": ["This charge needn't be the stable one at a given Fermi level.", "Without strain, one such path runs only within one plane, or any equivalent one, and the search found none as low that spreads further.", "The test that the saddle is of first order didn't settle."], "host_crystal": {"space_group": "P-4m2", "a_b_c_Å": {"r²SCAN": [4.153, 4.153, 5.922], "HSE06": [4.16, 4.16, 5.926], "PBEsol": [4.144, 4.144, 5.903]}, "volume_per_atom_Å3": {"r²SCAN": 25.54, "HSE06": 25.64, "PBEsol": 25.35}, "bulk_modulus_GPa": {"r²SCAN": 64, "HSE06": 64, "PBEsol": 61}, "elastic_constants_in_r²SCAN_GPa": {"C11": 118, "C12": 25, "C13": 48, "C33": 99, "C44": 46, "C66": 24}, "band_gap_eV": {"r²SCAN": 0.3, "HSE06": 0.61}, "gap_under_pressure_meV_per_GPa": {"r²SCAN": 96.0, "HSE06": 103.9}}, "lowest_form": {"charge": 2, "net_spin_μB": 3, "structure_in_r²SCAN": {"point_group_within_0.04_Å": "mm2", "in_words": "One V lies between the sites, with 2 Ga at 2.71 Å, 5 As at 2.75 to 2.88 Å, 2 In at 2.87 Å and 1 As at 3.09 Å. The largest moments, in μB, are 2.59 on V.", "nearest_atoms_Å": ["V 0.00 0.00 0.00", "Ga 0.00 -2.24 1.51", "Ga 0.00 2.24 1.51", "As 0.00 0.00 2.75", "As 2.04 -2.03 0.03", "In 2.29 0.00 -1.73", "As -2.04 -2.03 0.03", "As 2.04 2.03 0.03", "In -2.29 0.00 -1.73", "As -2.04 2.03 0.03", "As 0.00 0.00 -3.09"]}, "Bader_charges_and_volumes_in_r²SCAN": "V +1.07 e and 13.3 Å³; the perfect host's As -0.80 e and 30.9 Å³; the perfect host's Ga +0.78 e and 17.3 Å³; the perfect host's In +0.83 e and 22.9 Å³", "elastic_dipole_eV": {"r²SCAN": [7.5, 5.5, 1.5, 0.0, 0.0, 0.0], "HSE06": [7.4, 5.6, 1.3, 0.0, 0.0, 0.0]}, "relaxation_volume_Å3": {"r²SCAN": 12.4, "HSE06": 12.1}, "relaxation_volume_with_the_Fermi_level_at_the_conduction_band_Å3": {"r²SCAN": 43.2, "HSE06": 45.4}}, "saddle": {"charge": 2, "net_spin_μB": 3, "structure_in_r²SCAN": {"point_group_within_0.04_Å": "m", "in_words": "One V lies between the sites, with 1 As at 2.39 Å, 2 As at 2.55 Å, 2 Ga at 2.64 to 2.65 Å and 1 In at 2.84 Å. The largest moments, in μB, are 2.42 on V and 0.10 on As.", "nearest_atoms_Å": ["V 0.00 0.00 0.00", "As 0.00 0.98 -2.17", "As 2.13 -1.19 0.74", "As -2.13 -1.19 0.74", "Ga 2.36 0.99 -0.67", "Ga -2.36 0.99 -0.67", "In 0.00 -1.23 2.56"]}, "Bader_charges_and_volumes_in_r²SCAN": "V +1.05 e and 13.9 Å³", "elastic_dipole_eV": {"r²SCAN": [11.4, 11.3, 7.3, -1.1, 0.0, 0.0], "HSE06": [11.6, 10.9, 7.2, -1.4, 0.0, 0.0]}, "relaxation_volume_Å3": {"r²SCAN": 25.3, "HSE06": 25.0}, "relaxation_volume_with_the_Fermi_level_at_the_conduction_band_Å3": {"r²SCAN": 56.0, "HSE06": 58.3}}, "hop": {"largest_moves_between_its_ends": "V by (0.0, -2.0, -1.4) Å", "barrier_eV": {"r²SCAN": 1.04, "HSE06": 1.08, "PBEsol": 0.79}, "migration_dipole_eV": {"r²SCAN": [4.9, 4.7, 5.8, -1.1, 0.0, 0.0], "HSE06": [5.1, 4.4, 6.0, -1.4, 0.0, 0.0], "PBEsol": [3.3, 6.6, 5.1, 0.1, 0.0, 0.0]}, "migration_volume_Å3": {"r²SCAN": 12.9, "HSE06": 12.9, "PBEsol": 13.1}, "slopes_of_the_barrier": {"meV_per_%_of_biaxial_strain": {"(0 0 1)": {"r²SCAN": -40, "HSE06": -39, "PBEsol": -47}}, "meV_per_%_of_strain_under_uniaxial_stress": {"[1 0 0]": {"r²SCAN": -21, "HSE06": -23, "PBEsol": -3}, "[0 1 0]": {"r²SCAN": -19, "HSE06": -16, "PBEsol": -40}}}, "classical_rates_with_an_assumed_prefactor_of_1e13_per_s": {"at_400_°C": {"log10_of_hops_per_s": {"r²SCAN": 5.2, "HSE06": 4.9, "PBEsol": 7.1}, "factor_at_1_GPa_of_pressure": {"r²SCAN": 0.25, "HSE06": 0.25, "PBEsol": 0.24}, "range_of_the_methods_in_decades": 2.2}}}, "agreement_of_the_methods": "Each of the defect's volumes and slopes has 2 to 3 methods. Of the 8 that aren't close to zero, they agree on every sign, and their range is a median 4% of the largest size.", "series_in_r²SCAN": {"hydrostatic_pressure": {"volume_change_%": [-1.5, 0.0, 1.5], "pressure_GPa": [1.0, 0.0, -0.92], "lowest_form": {"mean_distance_from_V_to_its_2_nearest_Ga_Å": [2.698, 2.705, 2.712]}, "saddle": {"mean_distance_from_V_to_its_3_nearest_As_Å": [2.49, 2.498, 2.507]}, "barrier_eV": [1.115, 1.037, 0.961]}, "biaxial_strain_on_(0 0 1)": {"strain_%": [-2.0, -1.0, 0.0, 1.0, 2.0], "stress_GPa": [-2.09, -1.0, 0.0, 0.94, 1.8], "volume_change_per_unit_strain": 1.04, "lowest_form": {"mean_distance_from_V_to_its_2_nearest_Ga_Å": [2.679, 2.692, 2.705, 2.717, 2.729]}, "saddle": {"mean_distance_from_V_to_its_3_nearest_As_Å": [2.486, 2.493, 2.498, 2.504, 2.511]}, "barrier_eV": [1.11, 1.075, 1.037, 0.995, 0.95]}, "uniaxial_stress_along_[1 0 0]_unless_another_is_named": {"strain_%": [-1.0, 0.0, 1.0], "stress_GPa": [-0.98, 0.0, 0.93], "volume_change_per_unit_strain": 0.51, "lowest_form": {"direction": ["[0 1 0]", null, "[1 0 0]"], "mean_distance_from_V_to_its_2_nearest_Ga_Å": [2.693, 2.705, 2.705]}, "saddle": {"direction": ["[0 1 0]", null, "[1 0 0]"], "mean_distance_from_V_to_its_3_nearest_As_Å": [2.499, 2.498, 2.508]}, "barrier_eV": [1.063, 1.037, 1.026]}}, "run_times": ["r²SCAN relaxation and search for lower states of the perfect supercell, in the DFT code (256 atoms): 312 s on 32 vCPUs (AMD EPYC).", "r²SCAN relaxation and search for lower states, in the DFT code (257 atoms): 1,191 s on 32 vCPUs (AMD EPYC 9755).", "r²SCAN relaxations and searches for lower states under strain of the perfect supercell, in the DFT code, 4 runs (256 atoms): 576 to 941 s each on 32 vCPUs (AMD EPYC).", "r²SCAN relaxations and searches for lower states under strain, in the DFT code (257 atoms): 7,842 s on 32 vCPUs (AMD EPYC 9755).", "r²SCAN saddle search and search for lower states, in the DFT code (257 atoms): 18,253 s on 32 vCPUs (AMD EPYC 9755).", "r²SCAN saddle searches and searches for lower states under strain, in the DFT code (257 atoms): 12,498 s on 32 vCPUs (AMD EPYC 9755).", "HSE06 relaxation and search for lower states of the perfect supercell, in the DFT code (256 atoms): 104 s on one H200.", "HSE06 relaxation and search for lower states, in the DFT code (257 atoms): 118 s on one H100.", "HSE06 saddle search and search for lower states, in the DFT code (257 atoms): 285 s on one H100.", "PBEsol relaxation and search for lower states of the perfect supercell, in the DFT code (256 atoms): 207 s on 32 vCPUs (AMD EPYC).", "PBEsol relaxation and search for lower states, in the DFT code (257 atoms): 720 s on 32 vCPUs (AMD EPYC 9755).", "PBEsol saddle search and search for lower states, in the DFT code (257 atoms): 4,072 s on 32 vCPUs (AMD EPYC 9755)."]}